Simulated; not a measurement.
{"material": "amorphous In₆₃Sn₃₇ oxide", "nominal_atomic_percent": {"In": 23.46, "O": 62.76, "Sn": 13.78}, "how_its_cells_were_made": "The learned potential PET-MAD-S 1.6 cooled 6 melts of about 102 atoms (starting temperature 3400 to 4000 K) at 75 to 89 K/ps, with its pressure corrected to DFT's, to 45% of their starting temperature, and then to 300 K in a few ps. VASP, in r²SCAN+rVV10 without spin, then relaxed each glass's atoms and volume at 0 K. Springs kept the hot anions from pairing. So fast a quench leaves more disorder than a real glass has, and the composition may really crystallise or unmix.", "cell": "Number 6 of 6. One cell's values scatter about the glass's.", "atoms_in_the_cell": {"In": 24, "O": 64, "Sn": 14}, "structure": {"method": "A learned potential's quench, last relaxed in r²SCAN+rVV10 by our DFT code.", "cubic_cell_side_angstrom": 11.097, "positions_angstrom": {"In": [[10.39, 7.86, 4.83], [8.02, 10.05, 4.58], [1.75, 6.54, 3.27], [0.33, 2.47, 8.94], [6.8, 6.1, 3.95], [2.4, 8.22, 11.05], [5.72, 0.77, 3.58], [5.66, 2.71, 0.9], [2.39, 10.89, 9.14], [0.42, 1.59, 3.56], [1.87, 5.3, 9.36], [1.17, 4.54, 6.23], [8.53, 8.77, 7.58], [9.77, 11.07, 9.55], [7.58, 2.8, 9.48], [9.09, 5.31, 7.49], [7.58, 8.83, 10.62], [6.06, 3.82, 6.45], [0.67, 3.82, 1.25], [6.19, 6.05, 8.88], [3.27, 3.67, 3.49], [4.39, 5.9, 1.15], [5.11, 11.01, 10.49], [5.01, 8.86, 2.27]], "O": [[3.17, 7.64, 1.82], [5.74, 9.24, 0.33], [8.96, 10.37, 0.43], [3.61, 10.21, 3.13], [9.39, 1.94, 10.28], [7.65, 7.54, 8.98], [5.31, 5.14, 5.04], [10.73, 3.49, 2.99], [1.97, 6.33, 7.4], [10.12, 7.18, 7.15], [10.84, 6.44, 2.47], [7.03, 1.77, 2.37], [7.14, 5.55, 6.99], [7.66, 3.35, 0.51], [1.29, 9.18, 6.42], [2.76, 5.42, 4.9], [9.91, 0.95, 2.16], [1.62, 0.2, 4.9], [1.18, 8.36, 3.95], [9.62, 9.6, 5.89], [7.47, 2.62, 7.41], [7.97, 10.2, 9.01], [4.82, 4.11, 2.12], [5.49, 3.46, 9.92], [3.6, 1.41, 9.86], [8.13, 4.86, 9.42], [6.41, 9.96, 3.32], [0.64, 0.65, 9.96], [2.19, 3.58, 8.06], [4.56, 2.25, 6.96], [1.71, 0.88, 7.41], [10.66, 9.64, 8.28], [2.26, 4.95, 2.09], [3.25, 6.31, 10.5], [4.64, 0.93, 1.44], [6.89, 9.14, 6.23], [9.98, 1.18, 7.6], [2.18, 8.82, 9.07], [10.76, 4.1, 7.68], [1.29, 3.63, 10.45], [9.48, 9.15, 3.28], [0.32, 8.69, 0.67], [10.27, 0.99, 5.08], [8.64, 7.3, 0.54], [8.67, 6.63, 4.66], [8.91, 3.86, 5.33], [4.0, 10.64, 5.86], [3.03, 10.25, 0.12], [0.42, 6.81, 9.79], [4.56, 10.31, 8.58], [1.03, 10.81, 2.41], [0.1, 5.77, 4.89], [8.04, 5.1, 2.54], [3.96, 8.1, 5.41], [7.39, 0.89, 5.12], [4.23, 1.97, 4.29], [2.03, 2.19, 2.2], [10.09, 4.96, 0.38], [6.16, 5.98, 11.02], [4.89, 7.41, 7.73], [1.81, 2.87, 5.08], [5.61, 6.95, 2.6], [6.79, 1.13, 10.7], [4.59, 4.83, 7.78]], "Sn": [[3.05, 1.39, 5.88], [8.02, 5.3, 0.43], [3.94, 6.26, 6.35], [8.39, 1.4, 0.97], [8.8, 1.98, 6.03], [2.76, 0.35, 1.71], [2.59, 9.5, 4.78], [10.41, 10.07, 1.82], [10.57, 6.89, 0.53], [0.09, 10.89, 6.53], [5.06, 9.28, 6.97], [0.73, 7.96, 8.01], [9.68, 5.02, 3.74], [3.99, 2.98, 8.72]]}}, "density": {"method": "The volume that VASP's r²SCAN+rVV10 gave after the learned potential's quench.", "known_error": "It was 4% from the measured density (root mean square) in 45 oxide glasses and dense films.", "g_per_cm3": 6.61}, "thermal_conductivity": {"method": "Calculated by the harmonic theory of Allen and Feldman, in r²SCAN+rVV10 without spin, by our plane-wave PAW DFT code. That relaxed the cell's atoms again at its volume, to 0.003 eV/Å, and found its force constants by perturbation theory, at 500 eV and Γ. They were interpolated to 4×4×4 wavevectors, with the long-ranged forces of the Born charges. A mode's diffusivity sums its couplings to the others by the heat flux, and we gave that sum's delta function a Gaussian's standard deviation of 0.99 meV, which is four spacings of the lower half of the modes. The modes have Bose–Einstein statistics, and the structure is frozen at every temperature. Anharmonicity, the long free paths of sound waves, any electrons' heat and a film's interfaces are left out.", "known_error": "It usually reads low, and it failed its check on films. For about 55 bulk oxide glasses at room temperature, it gave a median 0.8 of the measured value, and 0.65 to 1.1 for eight in ten. About a quarter of those were measured as diffusivities, which we multiplied by our own heat capacities. For 19 oxide and nitride films the median was 0.8 too, but that range was 0.5 to 1.6, and it predicted the changes between one laboratory's films no better than assuming none. In–Zn and In–Ga–Zn oxides read 0.45 to 0.75, and no oxide of Hf or Zr could be checked. Other temperatures are nearly unchecked, and the cold values can be much lower still, as Si₃N₄'s was at 100 K.", "at_300_k_w_per_m_k": 0.76, "along_x_y_and_z_at_300_k_w_per_m_k": [0.737, 0.801, 0.742], "by_temperature_w_per_m_k": {"100 K": 0.427, "150 K": 0.56, "200 K": 0.652, "250 K": 0.716, "300 K": 0.76, "400 K": 0.814, "500 K": 0.843, "600 K": 0.86}}, "dielectric_response": {"method": "Perturbation theory in r²SCAN+rVV10 by our DFT code, on a shifted 2×2×2 mesh, with the ions' part from the harmonic modes at Γ. One soft mode can dominate that part in a cell.", "known_error": "These weren't themselves checked against measurements. In 356 oxide cells both constants were a median 2% above those of a method in VASP, whose static constant erred by about 25% against measured oxides. That one was 1.6 to 1.8 times too high for five of nine films with much La or Zr, and only 0.4 to 0.6 of the four highest measured constants, those of Nb₂O₅, SrTa₂O₆, LaLuO₃ and a bismuth borate.", "electronic_dielectric_constant": 4.35, "static_dielectric_constant": 15.0, "mean_born_charges_e": {"In": 3.28, "O": -2.11, "Sn": 4.02}}, "run_times": ["r²SCAN+rVV10 relaxation, perturbation theory with a field and Allen–Feldman sums in our DFT code (102 atoms): 848 s on 16 vCPUs (AMD EPYC)."]}